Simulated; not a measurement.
{"formula": "Mg3ZnGa", "space_group": "C2/m", "property": "vacancy", "of": {"defect": "Mg vacancy", "charge": 0}, "method": {"name": "r²SCAN supercell, relaxed in a fixed cell", "program": "dft", "known_error": "In 25 pure metals the vacancy's energy was 0.3 eV from the measured one on average and up to 1.1 eV off; no alloy or metallic compound was checked, and of magnetic compounds only two oxides, whose O vacancies were 0.3 and 0.9 eV too high."}, "notes": ["An element's sites are numbered in the order in which the structure lists them."], "values": {"formation_energy_with_its_atom_put_in_its_element_eV": null, "element_as": null, "change_of_net_moment_muB": null}, "structure": {"cell": {"a": 9.673, "b": 4.408, "c": 9.637, "beta": 107.74}, "sites": [["Mg", "4i", 0.0926, 0, 0.401], ["Mg", "4i", 0.2546, 0, 0.7395], ["Mg", "4i", 0.3996, 0, 0.0992], ["Zn", "4i", 0.3889, 0, 0.3953], ["Ga", "4i", 0.1115, 0, 0.1136]], "relaxed_in": "r²SCAN", "starting_structure": "a calculated one from the Alexandria database"}, "ground_state": {"method": "r²SCAN", "program": "dft", "energy_above_hull_meV_per_atom": 58, "magnetic_order": "none"}, "notes_on_the_results": {"notes": ["Its energy isn't settled. Of the 29 atoms over 5.1 Å away, it moves 2 by more than the 0.5 Å that is allowed. The largest such move is Mg's 0.60 Å, so the supercell may be too small for it, or the crystal unstable. In a supercell of 50 atoms that repeats every 9.6 Å, the calculation gave 0.51 eV for the vacancy on Mg1, against hcp Mg (space group P6_3/mmc). A lone vacancy's energy in this crystal may be very different, so nothing here counts as a value. A learned potential (PET-OMat) gave DFT its first guess."]}, "run_times": {"this_property": ["The learned potential PET-OMat, relaxations of a supercell with a vacancy (49 atoms, 3 defect positions): 64 s on 16 vCPUs (AMD EPYC).", "r²SCAN relaxation in a fixed cell, 6 runs (20 k-points): from 24 s (49 atoms, 5 steps) to 3.2 min (49 atoms, 10 steps) on 16 vCPUs, summing to 8.3 min.", "r²SCAN single point, 7 runs: from 23 s (10 atoms, 800 k-points) to 3.8 min (49 atoms, 160 k-points) on 16 vCPUs (Intel Xeon), summing to 11 min.", "r²SCAN single point (10 atoms, 100 k-points): 9 s on 4 vCPUs (Intel Xeon).", "Together these used 5.4 vCPU-hours.", "Its runs, timed or not, include those on the perfect crystal, but not any shared ones behind its element's energy."]}}